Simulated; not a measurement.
{"formula": "AuSi", "space_group": "Cmcm", "property": "relaxed structure and formation energy", "method": {"name": "r²SCAN", "program": "our DFT code", "known_error": "On alloys and other crystals with few anions or none in our tests, it missed measured formation enthalpies by 0.05 eV per atom and volumes by 1.5% on average. Its competing phases and elements may have used one too. Put on one zero, their energies agreed within 0.13 meV per atom in nine of ten, but about one magnetic run in fifty ended in another state."}, "notes": ["A learned potential took the relaxation's first steps, and DFT finished it. No distortion of lower symmetry was looked for, except any that an order of spins or orbitals brings, so the crystal may be unstable against one.", "The values with spin–orbit coupling rest on a further run, with no atom moved. All the others leave it out. In our tests on six compounds, our DFT code and VASP differed by 0.01 eV per atom on average in the coupling's effect on the formation energy.", "The hull is built from a list of measured and predicted phases of these elements, in the same method. Most of those were relaxed by a learned potential and then loosely by DFT, which in a few left the potential's cell as it was.", "In our tests the cohesive energies of 22 transition metals missed by 0.4 eV per atom on average, and a compound carries its elements' errors in proportion.", "The states at the Fermi level are averaged over about 0.1 eV.", "The formation energy is relative to fcc Au and diamond Si.", "Our list of phases has no other structure of this formula, so none was compared."], "values": {"formation_energy_eV_per_atom": -0.011, "energy_above_hull_meV_per_atom": 1, "cohesive_energy_eV_per_atom": 4.06, "band_gap_eV": 0.0, "states_at_fermi_level_per_eV_per_atom": 0.04, "unenhanced_sommerfeld_coefficient_mJ_per_K2_per_mol_of_atoms": 0.09, "density_g_per_cm3": 8.49, "volume_Å3_per_atom": 22.0, "magnetic_order": "none", "formation_energy_with_spin_orbit_eV_per_atom": -0.031, "band_gap_with_spin_orbit_eV": 0.0, "states_at_fermi_level_with_spin_orbit_per_eV_per_atom": 0.04, "dimensions_of_bonding": 3, "is_polar": false, "nearest_neighbours_Å": {"Si–Si": 2.38, "Au–Si": 2.46}, "neighbours": {"Au": "4 Si (1 at 2.46, 1 at 2.51 and 2 at 2.54 Å) and 2 Au at 2.83 Å", "Si": "3 Si (1 at 2.38 and 2 at 2.85 Å) and 4 Au (1 at 2.46, 1 at 2.51 and 2 at 2.54 Å)"}, "lowest_mixture_of_other_formulas": [{"formula": "Au4Si", "space_group": "I-42m", "share_of_atoms": 0.625, "formation_energy_eV_per_atom": -0.019, "structure_is_from": "OQMD"}, {"formula": "Si", "share_of_atoms": 0.375}], "energy_above_that_mixture_meV_per_atom": 1}, "structure": {"cell": {"a": 8.036, "b": 9.312, "c": 4.705}, "sites": [["Au", "8g", 0.2146, 0.1708, 0.25], ["Si", "8g", 0.1484, 0.9133, 0.25]], "relaxed_in": "r²SCAN", "before_relaxation": {"source": "a calculated one from the Open Quantum Materials Database", "space_group": "Cmcm", "cell": {"a": 8.267, "b": 9.319, "c": 4.755}, "sites": [["Au", "8g", 0.2124, 0.1711, 0.25], ["Si", "8g", 0.1447, 0.9121, 0.25]]}}, "notes_on_the_results": {"notes": ["The relaxed crystal is itself among the listed phases, one from OQMD.", "No lower state came from starting with parallel spins.", "It has no gap, as the valence and conduction bands overlap, by at least 0.62 eV.", "With spin–orbit coupling it has no gap, as the valence and conduction bands overlap by at least 0.49 eV. Without it there is none, as they overlap by at least 0.62 eV. The two overlaps come from different k-points, so a change in them needn't all be the coupling's."]}, "run_times": {"relaxation_and_ground_state": ["The learned potential PET-MAD, first guess at the structure, which DFT may not use (8 atoms): 10 s on 4 vCPUs (Intel Xeon).", "Our DFT code, r²SCAN single point, 5 runs (8 atoms): from 7 s (200 k-points, spin-polarised, light settings) to 42 s (512 k-points) on 4 vCPUs, summing to 76 s.", "Our DFT code, r²SCAN relaxation (8 atoms, 200 k-points, 7 steps): 12 s on 16 vCPUs (Intel Xeon).", "Our DFT code, r²SCAN single point with band energies, 2 runs (8 atoms, 250 k-points): 11 s (bands at 695 k-points) and 15 s (bands at 222 k-points) on 16 vCPUs (AMD EPYC).", "Our DFT code, r²SCAN single point with band energies (8 atoms, 250 k-points, bands at 15 k-points): 7 s on 4 vCPUs (Intel Xeon 6975P-C).", "Our DFT code, r²SCAN single point with density of states (8 atoms, 128 k-points, 1,024-point k-mesh for the density of states): 17 s on 4 vCPUs (Intel Xeon Platinum 8488C).", "Our DFT code, r²SCAN+SOC single point with density of states (8 atoms, 128 k-points, 1,024-point k-mesh for the density of states): 17 s on 16 vCPUs (AMD EPYC).", "Our DFT code, r²SCAN+SOC single point with band energies (8 atoms, 128 k-points, bands at 12 k-points): 17 s on 4 vCPUs (AMD EPYC 9R45).", "Together these used 23 vCPU-minutes."]}}